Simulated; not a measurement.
{"formula": "BaTiF5", "space_group": "C2/c", "property": "lattice thermal conductivity", "of": {"temperature_K": 600}, "method": {"name": "the phonons' Boltzmann equation by relaxation times, with three-phonon and isotope scattering but none by spins, and wave-like tunnelling between branches, on forces from r²SCAN+U", "program": "The DFT code and phono3py 4.13, with our own scripts for the force constants", "known_error": "In our tests near 300 K, some in PBEsol, crystals that were too anharmonic for this method or had imaginary modes came out at 0.3 to 4 times the measured value."}, "notes": ["The crystal is taken as perfectly ordered, and any mixing of its elements on one kind of site, as in a solid solution, would usually lower the conductivity, and greatly if their masses differ widely.", "The forces are those of the antiferromagnetic state that was calculated, at 0 K. Heat that the spins carry is left out, and so is their scattering of phonons. That scattering would lower the lattice's part, above all where the spins are disordered. In our test at 300 K, MnF₂, MnO and MnTe, and NiO and Fe₂O₃ with a U, came out at 0.7 to 1.4 times their measured conductivities, but Cr₂O₃ at 3.4 times.", "An element's sites are numbered in the order in which the structure lists them.", "Wavevectors q are in the reciprocal axes of the conventional cell.", "The remaining notes are on the crystal's structure and ground state.", "In our tests on five chlorides and bromides, the gap in r²SCAN with a U was up to 1.5 eV too narrow. We have tested no fluoride, whose gap may be several eV too narrow.", "r²SCAN+U can choose the wrong magnetic order, or give one to a crystal that really has none.", "A U can give moments to a compound with one d electron that really has none, as it does the metal SrVO₃, and VO₂, whose ions really pair."], "caution": "Some of these results are doubtful; see the notes after them.", "structure": {"cell": {"a": 9.796, "b": 7.132, "c": 8.162, "beta": 114.16}, "sites": [["Ba", "4e", 0, 0.4523, 0.25], ["Ti", "4a", 0, 0, 0], ["F", "4e", 0, 0.0615, 0.25], ["F", "8f", 0.0108, 0.2799, 0.9718], ["F", "8f", 0.2113, 0.017, 0.6058]], "relaxed_in": "r²SCAN+U (U = 1.4 eV on Ti)", "starting_structure": "a calculated one from the Alexandria database"}, "values": {"conductivity_W_per_m_K": null}, "ground_state": {"method": "r²SCAN+U", "program": "dft", "energy_above_hull_meV_per_atom": 37, "magnetic_order": "antiferromagnetic"}, "notes_on_the_results": {"notes": ["The conductivity isn't settled, since the fitted force constants give imaginary phonons, among them one of 9i cm⁻¹ at q = (2/3, 0, −1/3) (in the Brillouin zone of C2/c), with 53% of its kinetic energy on F (34% on F3 and 11% on F1), 35% on Ba and 11% on Ti, which may be the fit's error or a real instability.", "With the imaginary modes simply left out, phono3py gives 0.87 W/(m K) at 600 K, as a mean over directions, with principal values from 0.62 to 1.1. That is by relaxation times and tunnelling, and without four-phonon scattering. It may be far off, and counts as no value. In our test in DFT, five real crystals with modes of up to 110i cm⁻¹ came out at 0.3 to 1.9 times their measured conductivities.", "In its harmonic spectrum, by frozen waves, a mode at Γ or on the zone's boundary is too soft, beside the calculation's noise, to be sure of its frequency or that it's real.", "The remaining notes are on the crystal's structure and ground state.", "The crystal lies 37 meV per atom above another structure of this formula, one from our own calculations in space group P2_12_12_1."]}, "run_times": {"this_property": ["Drawing of randomly displaced supercells: 2 s on 4 vCPUs (Intel Xeon).", "r²SCAN+U single point, 98 runs (spin-polarised): from 12 s (42 atoms, 4 k-points) to 69 s (56 atoms, 2×2×2 k-mesh) on 16 vCPUs (AMD EPYC), summing to 44 min.", "r²SCAN+U single point, 6 runs (56 atoms, 2 k-points, spin-polarised): 58 to 64 s each on 4 vCPUs (AMD EPYC), summing to 6.1 min.", "PBEsol+U single point, 4 runs (14 atoms, spin-polarised): from 10 s (18 k-points, light settings) to 15 s (45 k-points) on 4 vCPUs (AMD EPYC), summing to 48 s.", "PBEsol+U single point (14 atoms, 144 k-points, spin-polarised): 15 s on 16 vCPUs (AMD EPYC).", "PBEsol+U search for the lowest filling of the orbitals, 2 runs (14 atoms, 12 k-points, spin-polarised, light settings): 13 to 38 s each on 4 vCPUs (AMD EPYC).", "PBEsol+U relaxation (14 atoms, 45 k-points, spin-polarised, 5 steps): 11 s on 16 vCPUs (AMD EPYC).", "PBEsol+U single point with band energies, 2 runs (14 atoms, 144 k-points, spin-polarised): 23 s (bands at 98 k-points) and 27 s (bands at 179 k-points) on 16 vCPUs (AMD EPYC).", "PBEsol+U DFPT permittivity and Born charges with their ground state (14 atoms, 45 k-points, further k-points of its own for the field's response, spin-polarised): 67 s on 16 vCPUs (AMD EPYC).", "phono3py, harmonic phonons, after a fit of force constants to given forces (14 atoms, 630 q-points): 77 s on 16 vCPUs (AMD EPYC).", "phono3py, phonon Boltzmann transport by relaxation times with three-phonon scattering, after a fit of force constants to given forces (14 atoms, 630 q-points): 4.5 min on 16 vCPUs (AMD EPYC).", "Together these used 14 vCPU-hours."]}}